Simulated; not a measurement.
{"formula": "Cu2As4S3Cl2", "space_group": "P2_1/m", "property": "dielectric response", "method": {"name": "r²SCAN perturbation theory for the field, and r²SCAN+rVV10 finite displacements for the vibrations, at 0 K", "program": "dft", "known_error": "In our tests against measurements, in r²SCAN, electronic permittivities over 5, in transition metals' compounds, were typically 16% too high (12 crystals), and static ones under 20 in those compounds were 13% off (10, mostly measured at room temperature)."}, "notes": ["Our six compounds of Cu had electronic permittivities 15 to 38% too high.", "The indices and the reflectance, at normal incidence, hold well below the gap and above the vibrations, and the polarisability is by Clausius and Mossotti's relation. A single permittivity is a mean over directions, and the single index and the reflectance follow from the mean electronic permittivity. The principal indices are listed lowest first, and the birefringence is their spread.", "Tensors have x along a and y in the plane of a and b, and a Born tensor is that of the atom at its site's listed position, with a row for each direction of the field. An element's sites are numbered in the structure's order.", "The listed frequencies are harmonic, at Γ and transverse, with each degenerate set given once. Stability away from Γ wasn't calculated.", "The remaining notes are on the crystal's structure and ground state.", "r²SCAN binds monovalent Cu in halides too weakly against divalent Cu and the metal, by 0.3 to 0.5 eV for each Cu atom in our tests against measurement. So it makes the real CuCl, CuBr and CuI unstable, and halides with less Cu too stable.", "r²SCAN+rVV10 puts Cu's and Ag's filled d levels too high, so such a compound's gap is typically 0.6 to 1.1 eV too narrow, and can close."], "structure": {"cell": {"a": 6.144, "b": 6.897, "c": 11.793, "beta": 102.91}, "sites": [["Cu", "4f", 0.0573, 0.0321, 0.1901], ["As", "2e", 0.4931, 0.25, 0.898], ["As", "2e", 0.5784, 0.25, 0.5958], ["As", "4f", 0.2379, 0.0691, 0.6086], ["S", "2e", 0.7609, 0.25, 0.7866], ["S", "4f", 0.304, -0.0022, 0.8003], ["Cl", "2e", 0.1081, 0.25, 0.0507], ["Cl", "2e", 0.2093, 0.25, 0.3512]], "relaxed_in": "r²SCAN+rVV10", "starting_structure": "a calculated one from the Materials Project"}, "values": {"static_permittivity": 8.86, "electronic_permittivity": 6.58, "ionic_permittivity": 2.28, "refractive_index": 2.57, "principal_refractive_indices": [2.43, 2.603, 2.657], "birefringence": 0.227, "reflectance_below_the_gap": 0.193, "electronic_polarisability_Å3_per_formula_unit": 37.8, "static_permittivity_tensor": [[8.74, 0, -0.2], [0, 7.52, 0], [-0.2, 0, 10.3]], "electronic_permittivity_tensor": [[7.01, 0, -0.11], [0, 5.9, 0], [-0.11, 0, 6.82]], "born_charges_e": [{"site": "Cu", "mean": 0.79, "tensor": [[0.13, 0.5, 0.06], [0.32, 1.0, 0.13], [-0.12, -0.1, 1.24]]}, {"site": "As1", "mean": 1.55, "tensor": [[1.96, 0, -0.32], [0, 1.1, 0], [-0.56, 0, 1.59]]}, {"site": "As2", "mean": 0.45, "tensor": [[-0.27, 0, 0.52], [0, 0.4, 0], [0.33, 0, 1.21]]}, {"site": "As3", "mean": 0.75, "tensor": [[0.5, -0.12, -0.39], [-0.06, 0.31, -0.13], [-0.06, 0, 1.44]]}, {"site": "S1", "mean": -0.41, "tensor": [[-0.16, 0, 0.76], [0, 0.01, 0], [0.46, 0, -1.09]]}, {"site": "S2", "mean": -0.71, "tensor": [[-0.24, -0.19, -0.1], [-0.04, -0.59, -0.21], [-0.09, -0.19, -1.3]]}, {"site": "Cl1", "mean": -1.57, "tensor": [[-1.18, 0, 0.15], [0, -1.32, 0], [0.61, 0, -2.21]]}, {"site": "Cl2", "mean": -1.66, "tensor": [[-1.11, 0, -0.26], [0, -1.62, 0], [-0.29, 0, -2.26]]}], "infrared_active_frequencies_cm-1": [40, 53, 56, 58, 81, 88, 88, 95, 100, 118, 129, 149, 163, 169, 178, 201, 208, 208, 214, 237, 246, 267, 284, 311, 313, 331, 339, 346, 350, 373], "permittivity_that_each_adds": [0.0, 0.06, 0.06, 0.01, 0.02, 0.0, 0.13, 0.01, 0.38, 0.09, 0.07, 0.23, 0.01, 0.58, 0.23, 0.14, 0.0, 0.01, 0.02, 0.0, 0.0, 0.11, 0.0, 0.0, 0.01, 0.01, 0.04, 0.0, 0.01, 0.04], "other_optical_frequencies_cm-1": [29, 38, 45, 51, 57, 58, 64, 77, 89, 92, 94, 97, 117, 133, 150, 171, 171, 178, 202, 209, 212, 217, 238, 245, 260, 284, 311, 313, 331, 341, 344, 351, 376], "highest_polar_longitudinal_frequency_cm-1": 377}, "ground_state": {"method": "r²SCAN+rVV10", "program": "dft", "energy_above_hull_meV_per_atom": 33, "magnetic_order": "none"}, "notes_on_the_results": {"notes": ["Light that passes straight through the layers has indices of 2.430 and 2.648, which differ by 0.218.", "For a field straight across the layers the static permittivity is 10.3. Of the 2.28 that the ions add to the mean permittivity, 0.58 comes from the vibration at 169 cm⁻¹ (kinetic energy 69% Cl, 16% Cu and 14% As), 0.38 from that at 100 cm⁻¹ (67% Cl and 24% Cu) and 0.23 from that at 178 cm⁻¹ (63% As, 19% Cl and 10% Cu). The lowest vibration that adds 0.1 or more is at 88 cm⁻¹ (93% Cl), and adds 0.13. The polar vibrations' mean frequency, weighted by what each adds and taken over inverse squares, is 127 cm⁻¹. That leaves out those under 56 cm⁻¹, which together add only 0.06.", "The lowest optical vibration's kinetic energy is 41% As, 29% Cu and 23% S, and the highest one's 87% S and 13% As.", "The structure's symmetry forbids piezoelectricity."]}, "run_times": {"this_property": ["r²SCAN+rVV10 finite-difference Γ-point phonons with their ground state (22 atoms, 36 k-points): 8.5 min on 16 vCPUs (Intel Xeon).", "r²SCAN DFPT permittivity and Born charges with their ground state (22 atoms, 36 k-points, further k-points of its own for the field's response): 2.1 min on 16 vCPUs (Intel Xeon).", "Together these used 2.8 vCPU-hours."]}}